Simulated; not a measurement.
{"title": "First ligand exchange, on β-Si₃N₄(0001) with 6.0 NH₂ and 6.0 NH per nm²: Cu(hfac)₂ binds at N–H and loses hfac as Hhfac", "sort": "first ligand exchange", "process": "Steps of this sort occur in a precursor's half-cycle of atomic layer deposition. These molecules and this surface are one of many combinations that were calculated for comparison, and need not be a working process.", "equation": "N–H* + Cu(hfac)₂ → N–Cu(hfac)* + Hhfac", "notation": "A star marks what is bound to the surface. hfac is hexafluoroacetylacetonato.", "surface": "β-Si₃N₄(0001) with 6.0 NH₂ and 6.0 NH per nm²", "molecules": ["Cu(hfac)₂, bis(hexafluoroacetylacetonato)copper", "Hhfac, hexafluoroacetylacetone (enol)"], "series": [{"series": "on several surfaces: Cu(hfac)₂ binds at X–H and loses hfac as Hhfac", "what_changes": "the surface", "here": "β-Si₃N₄(0001) with 6.0 NH₂ and 6.0 NH per nm²"}, {"series": "on β-Si₃N₄(0001) with 6.0 NH₂ and 6.0 NH per nm²: M(hfac)₂ binds at N–H and loses hfac as Hhfac", "what_changes": "the central atom M", "here": "Cu"}, {"series": "on β-Si₃N₄(0001) with 6.0 NH₂ and 6.0 NH per nm²: CuL₂ binds at N–H and loses L as HL", "what_changes": "the ligand L", "here": "hfac"}, {"series": "on β-Si₃N₄(0001) with 6.0 NH₂ and 6.0 NH per nm²: a precursor of Cu binds at N–H and loses hfac as Hhfac", "what_changes": "the rest of the precursor", "here": "Cu(hfac)₂"}], "method": {"slab": "The slab was cut from the bulk crystal, with five atomic planes. Its lowest layers are held at the bulk's places, and their cut bonds are capped with H. Its top was annealed with the learned potential PET-MAD-S 1.6, and r²SCAN+rVV10 then chose among several forms. The cell has r²SCAN+rVV10's own lattice constants. The crystal's own narrow channels run straight through the slab, to its held back. For this record DFT relaxed all but the 60 held atoms of the slab's 159 (Si₄₅N₆₉H₄₅), in a periodic cell of 13.16 by 13.16 Å at 120° (1.50 nm²) that is 27.5 Å high.", "dft": "Plane-wave PAW DFT in our DFT code, with a cutoff of 570 eV (around which the plane waves fade out), the Γ point alone, Gaussian smearing of 0.01 eV and a dipole correction. Each gas is one molecule in a box, at the same cutoff. Structures were converged on r²SCAN+rVV10's own forces, to 0.03 eV/Å unless a doubt says otherwise, by our optimiser, in which a learned potential only chooses the next point. Each energy is then a single point with a search for lower electronic states, magnetic ones included. The values in HSE06-D3(BJ), rev-vdW-DF2 and RPBE are such single points on r²SCAN+rVV10's structures, and not those methods' own minima or saddles. RPBE has no dispersion term, so can put a state that dispersion binds, as it does a large adsorbed molecule, far too high.", "search": "Paths were searched with the potential PET-MAD (PET-MAD-S 1.6, learned from r²SCAN without spin), with D3(BJ) added. From 18 choices of reacting atoms it relaxed 224 poses with the bonds half made, tried to climb from 32 of them to saddles, and drove the bonds from 20 other starts, and found 20 paths, repeats included. The choices were of these sorts: at an NH₂ bonded to one Si, with that group's own hydrogen; at an NH bonded to two Si, with that group's own hydrogen; at an NH₂ bonded to one Si, with the proton of a neighbour, an NH bonded to two Si; at an NH bonded to two Si, with the proton of a neighbour, an NH₂ bonded to one Si; at an NH bonded to two Si, with that group's own hydrogen, from a start that also touches an NH₂ bonded to one Si; at an NH₂ bonded to one Si, with that group's own hydrogen, from a start that also touches an NH bonded to two Si; at an NH₂ bonded to one Si, with that group's own hydrogen, from a start that also touches an NH₂ bonded to one Si. A second learned potential made 189 further searches for saddles and relaxed 200 poses of the adsorbed gas. The path that is given began as the second potential's proposal. 3 of the lowest paths were then tried in DFT. The record gives one that runs downhill from the gas if there is one, and otherwise the lowest, preferring those without side reactions. Each saddle has a negative curvature in DFT, and was followed down on both sides. A lower path, or another reaction altogether, may exist. Any barrier between the gas and the path's start wasn't searched for in DFT.", "zero_point_terms": "They are harmonic, from the vibrations of 15 atoms at and around the reacting bonds, with all the others held. Each is for r²SCAN+rVV10's own states, and needn't suit a method whose value is between others. None is given for a value whose free molecule isn't wholly among those atoms."}, "known_errors": ["This sort of step missed our check against measurements. Against 4 measured apparent activation energies, of silanes with silica's OH and of water with Al–CH₃, with zero-point terms added, r²SCAN+rVV10 was off by 0.27 eV on average (31% of their mean size), and too low in 2. On the same structures the error was 0.26 eV (30%) in HSE06-D3(BJ), 0.28 eV (33%) in rev-vdW-DF2, 0.48 eV (56%) in RPBE. Of 5 differences over 0.3 eV between those cases, r²SCAN+rVV10 had the right sign in 3, and was off by 0.45 eV (55%) on average. One reference was measured in supercritical CO₂, and one is our slope through two measured rates. No barrier of a metal precursor, or on a nitride, was checked. As a rough test of energies, one molecule's ligand exchanges in r²SCAN+rVV10 released this share of a whole cycle's measured heat, which includes the film's condensation: 72% for Al₂O₃.", "In 97 random steps of this kind, searched with one potential, a second search with twice the tries found a path more than 0.1 eV lower, or one with no barrier, in 16, where barriers averaged 0.9 eV. Three slower ones hadn't ended, and neither search can find a mechanism that wasn't among its routes.", "On our structures, mostly of non-metals, VASP's single points repeated 133 of r²SCAN+rVV10's barriers to 0.008 eV on average (1% of their mean size), and 159 reaction energies to 0.012 eV (1%). A finer k-mesh moved such values by under 0.01 eV on average (under 1%), and by 0.17 eV at most.", "Energies are electronic ones, extrapolated to no smearing, with no zero-point, thermal or entropy terms and no spin–orbit coupling. They hold for this slab and coverage, and the slab's size wasn't varied for this case."], "doubts": ["Some of these results are doubtful; see the notes after them."], "reacting_bonds": {"site_and_mechanism": "at an NH₂ bonded to one Si, with that group's own hydrogen, from a start that also touches an NH bonded to two Si (as the search began, since a pair that it drew together doesn't meet on the path)", "bonds_to_form": ["H154–O166", "Cu160–N151"], "bonds_to_break": ["N151–H154"], "pairs_that_the_search_drew_together": ["Cu160–N99"], "bonds_free_to_break_or_stay": ["Cu160–O166", "Cu160–O173"]}, "outcome": "One saddle was found on the path. The path's largest rise is from the adsorbed complex to the products apart.", "values": [{"quantity": "barrier", "definition": "The energy of the saddle less that of the adsorbed complex. The path itself starts 0.35 eV above the latter, and no barrier between those two was calculated.", "eV": {"r²SCAN+rVV10": 1.56, "HSE06-D3(BJ)": 1.63, "rev-vdW-DF2": 1.33, "RPBE": 1.39}, "agreement": "The slab's 3 methods with dispersion span 0.30 eV, or 19% of r²SCAN+rVV10's value.", "zero_point_term_to_add_eV": {"r²SCAN+rVV10": -0.06}}, {"quantity": "saddle's energy from the gas", "definition": "The energy of the saddle less that of the reactants apart. It's negative where the saddle lies below the gas's level.", "eV": {"r²SCAN+rVV10": 0.07, "HSE06-D3(BJ)": 0.19, "rev-vdW-DF2": 0.15, "RPBE": 1.73}, "agreement": "The slab's 3 methods with dispersion agree on the sign, and span 0.12 eV. RPBE, without dispersion, has the same sign as r²SCAN+rVV10."}, {"quantity": "reverse barrier", "definition": "The energy of the saddle less that of the path's end.", "eV": {"r²SCAN+rVV10": 0.13, "HSE06-D3(BJ)": 0.12, "rev-vdW-DF2": 0.21, "RPBE": 0.49}, "agreement": "The slab's 3 methods with dispersion span 0.09 eV, or 69% of r²SCAN+rVV10's value.", "zero_point_term_to_add_eV": {"r²SCAN+rVV10": -0.05}}, {"quantity": "largest rise", "definition": "Each method's own largest rise from one state to a later one, between the reactants and the products, among the states that it calculated. In r²SCAN+rVV10 it's from the adsorbed complex to the products apart.", "eV": {"r²SCAN+rVV10": 1.96, "HSE06-D3(BJ)": 1.96, "rev-vdW-DF2": 1.51, "RPBE": 1.73}, "agreement": "The slab's 3 methods with dispersion span 0.45 eV, or 23% of r²SCAN+rVV10's value."}, {"quantity": "adsorption energy", "definition": "The energy of the adsorbed complex less that of the reactants apart. It's negative where the gas binds, before it reacts. Only places near the reacting sites were searched.", "eV": {"r²SCAN+rVV10": -1.48, "HSE06-D3(BJ)": -1.44, "rev-vdW-DF2": -1.18, "RPBE": 0.34}, "agreement": "The slab's 3 methods with dispersion agree on the sign, and span 0.30 eV, or 20% of r²SCAN+rVV10's value. RPBE, without dispersion, has the opposite sign to r²SCAN+rVV10."}, {"quantity": "reaction energy", "definition": "The energy of the products apart less that of the reactants apart. It's negative where the step releases energy. The surface after was relaxed from this path's end, and may not be in its lowest form.", "eV": {"r²SCAN+rVV10": 0.48, "HSE06-D3(BJ)": 0.52, "rev-vdW-DF2": 0.33, "RPBE": 0.89}, "agreement": "The slab's 3 methods with dispersion agree on the sign, and span 0.19 eV, or 40% of r²SCAN+rVV10's value. RPBE, without dispersion, has the same sign as r²SCAN+rVV10."}, {"quantity": "reaction energy to the lowest product found", "definition": "The same equation's energy, to the lowest product of a separate search over sites and conformers, which a learned potential proposed and DFT relaxed. No path to that product was calculated. This case's series take this value. Its route or site, before it relaxed: at an NH bonded to two Si, with that group's own hydrogen. In it N97 is bonded to Si70, Si86 and Cu160; Cu160 is bonded to N97, O180, N152 and N144.", "eV": {"r²SCAN+rVV10": -0.21, "HSE06-D3(BJ)": -0.32, "rev-vdW-DF2": -0.18, "RPBE": 0.67}, "agreement": "The slab's 3 methods with dispersion agree on the sign, and span 0.14 eV, or 67% of r²SCAN+rVV10's value. RPBE, without dispersion, has the opposite sign to r²SCAN+rVV10."}, {"quantity": "reaction energy before anything leaves", "definition": "The energy of the path's end less that of the reactants apart.", "eV": {"r²SCAN+rVV10": -0.06, "HSE06-D3(BJ)": 0.07, "rev-vdW-DF2": -0.06, "RPBE": 1.24}, "agreement": "The slab's 3 methods with dispersion disagree on the sign, and span 0.13 eV. RPBE, without dispersion, has the opposite sign to r²SCAN+rVV10."}, {"quantity": "desorption energy of what leaves", "definition": "The energy of the products apart less that of the path's end. It includes the surface's relaxation afterwards, and no barrier to it was searched for.", "eV": {"r²SCAN+rVV10": 0.54, "HSE06-D3(BJ)": 0.45, "rev-vdW-DF2": 0.39, "RPBE": -0.35}, "agreement": "The slab's 3 methods with dispersion agree on the sign, and span 0.15 eV, or 28% of r²SCAN+rVV10's value. RPBE, without dispersion, has the opposite sign to r²SCAN+rVV10."}], "notes": ["No rate is given, since the barrier or the vibrations that were calculated don't support one."], "states": {"about": "All of these are r²SCAN+rVV10's, unless a key names another method. An atom's number is its place in the cell, and a bonded neighbour is any atom within about 1.3 times the sum of the covalent radii, which at a saddle can be a mere contact. Energies count from the surface before the step, with any arriving gas far away. An imaginary wavenumber is from DFT's curvature along a direction that the optimiser's model gave, so its size is a lower limit. Stiff vibrations are the harmonic ones above 1300 cm⁻¹, of the atoms around the reacting bonds alone. Atoms' moments are Hirshfeld's. A slab's gap and edges are those of the whole thin slab at its k-points, surface states and underside included, so they aren't the material's own. Where a molecule has no bound empty level, its LUMO is a state of its box. The dipole is the whole cell's, and is positive where its positive end is on top.", "in_order": [{"state": "the surface before the step", "is": "a minimum", "lengths_Å": {"N151–H154": 1.01}, "stiff_vibrations_per_cm": [1535, 3416, 3522, 3624], "bonded_neighbours_Å": {"N99": "H132 1.02, Si72 1.71, Si85 1.71", "N151": "H157 1.01, H154 1.01, Si91 1.73", "H154": "N151 1.01"}, "bader_charges_e": {"N99": -2.03, "N151": -1.57, "H154": 0.36}, "gap_eV": {"r²SCAN+rVV10": 3.73, "HSE06-D3(BJ)": 4.21}, "band_edges_from_the_vacuum_eV": {"r²SCAN+rVV10": {"highest_filled": -4.25, "lowest_empty": -0.52}, "HSE06-D3(BJ)": {"highest_filled": -4.84, "lowest_empty": -0.63}}, "dipole_e_Å": 0.76}, {"state": "the arriving gas", "is": "a molecule of CuC₁₀H₂O₄F₁₂", "lengths_Å": {"Cu160–O166": 1.91, "Cu160–O173": 1.91}, "stiff_vibrations_per_cm": [1476, 1612], "bonded_neighbours_Å": {"Cu160": "O173 1.91, O180 1.91, O166 1.91, O187 1.91", "O166": "C165 1.26, Cu160 1.91", "O173": "C168 1.26, Cu160 1.91"}, "bader_charges_e": {"Cu160": 1.24, "O166": -1.15, "O173": -1.15}, "moments_muB": {"molecule": 1.0, "Cu160": 0.63}, "homo_lumo_gap_eV": {"r²SCAN+rVV10": 1.88, "HSE06-D3(BJ)": 4.08}}, {"state": "the adsorbed complex", "is": "a minimum off the path, the lowest that was found with the gas whole, which may lie at another site", "energy_eV": -1.48, "lengths_Å": {"Cu160–O166": 1.96, "Cu160–O173": 1.94, "Cu160–N134": 2.0, "Cu160–Si86": 3.21}, "stiff_vibrations_per_cm": [1483, 1542, 1615, 3415, 3528, 3623], "bonded_neighbours_Å": {"Si86": "N97 1.70, N95 1.71, N80 1.72, N134 1.79", "N134": "H137 1.02, H140 1.02, Si86 1.79, Cu160 2.00", "Cu160": "O173 1.94, O166 1.96, O187 1.98, O180 2.22, N134 2.00", "O166": "C165 1.26, Cu160 1.96", "O173": "C168 1.26, Cu160 1.94"}, "bader_charges_e": {"Si86": 3.22, "N134": -1.47, "Cu160": 1.23, "O166": -1.16, "O173": -1.17, "sum over the atoms from the gas": -0.26}, "moments_muB": {"cell": 1.0, "Cu160": 0.66}, "gap_eV": {"r²SCAN+rVV10": 0.59, "HSE06-D3(BJ)": 2.24}, "dipole_e_Å": -0.02, "other_bonds_since_the_reactants": "N134–Cu160 formed"}, {"state": "the path's start", "is": "a minimum", "energy_eV": -1.13, "lengths_Å": {"H154–O166": 2.22, "Cu160–N151": 2.02, "N151–H154": 1.02, "Cu160–N99": 3.89, "Cu160–O166": 2.28, "Cu160–O173": 1.96}}, {"state": "the saddle", "is": "a saddle", "energy_eV": 0.07, "lengths_Å": {"H154–O166": 1.02, "Cu160–N151": 1.83, "N151–H154": 1.74, "Cu160–N99": 3.32, "Cu160–O166": 3.2, "Cu160–O173": 2.28}, "angles_deg": {"N151–H154–O166": 165, "Cu160–O166–H154": 27, "H154–N151–Cu160": 81, "O166–Cu160–N151": 59, "O173–Cu160–N151": 92}, "imaginary_wavenumber_per_cm": 68, "stiff_vibrations_per_cm": [1352, 1468, 1689, 2610, 3357, 3504], "bonded_neighbours_Å": {"N99": "H132 1.01, Si72 1.71, Si85 1.71", "N151": "H157 1.02, Si91 1.75, Cu160 1.83", "H154": "O166 1.02", "Cu160": "N151 1.83, O187 1.90, O180 1.93", "O166": "H154 1.02, C165 1.30", "O173": "C168 1.22"}, "bader_charges_e": {"N99": -2.0, "N151": -1.63, "H154": 0.63, "Cu160": 1.11, "O166": -1.19, "O173": -1.17}, "moments_muB": {"cell": 1.0, "Cu160": 0.56, "N151": 0.2}, "gap_eV": {"r²SCAN+rVV10": 0.15, "HSE06-D3(BJ)": 1.5}, "dipole_e_Å": 0.3}, {"state": "the path's end", "is": "a minimum", "energy_eV": -0.06, "lengths_Å": {"H154–O166": 1.0, "Cu160–N151": 1.79, "N151–H154": 2.74, "Cu160–N99": 3.39, "Cu160–O166": 3.73, "Cu160–O173": 3.04}, "stiff_vibrations_per_cm": [1392, 1498, 1665, 3022, 3490, 3503], "bonded_neighbours_Å": {"N99": "H132 1.01, Si85 1.71, Si72 1.71", "N151": "H157 1.02, Si91 1.74, Cu160 1.79", "H154": "O166 1.00", "Cu160": "N151 1.79, O180 1.93, O187 1.93", "O166": "H154 1.00, C165 1.31", "O173": "C168 1.23"}, "bader_charges_e": {"N99": -2.0, "N151": -1.53, "H154": 0.65, "Cu160": 1.0, "O166": -1.17, "O173": -1.15}, "moments_muB": {"cell": 1.0, "Cu160": 0.47, "N151": 0.33}, "gap_eV": {"r²SCAN+rVV10": 0.64, "HSE06-D3(BJ)": 1.58}, "dipole_e_Å": 0.47}, {"state": "the surface after the step", "is": "a minimum", "lengths_Å": {"Cu160–N151": 1.79, "Cu160–N99": 3.4}, "stiff_vibrations_per_cm": [3504, 3507], "bonded_neighbours_Å": {"N99": "H132 1.01, Si85 1.71, Si72 1.71", "N151": "H157 1.02, Si91 1.74, Cu160 1.79", "Cu160": "N151 1.79, O180 1.93, O187 1.93"}, "bader_charges_e": {"N99": -2.0, "N151": -1.52, "Cu160": 0.99}, "moments_muB": {"cell": 1.0, "Cu160": 0.47, "N151": 0.34}, "gap_eV": {"r²SCAN+rVV10": 0.7, "HSE06-D3(BJ)": 1.92}, "band_edges_from_the_vacuum_eV": {"r²SCAN+rVV10": {"highest_filled": -4.73, "lowest_empty": -4.02}, "HSE06-D3(BJ)": {"highest_filled": -5.22, "lowest_empty": -3.3}}, "dipole_e_Å": 0.36}, {"state": "the leaving gas", "is": "a molecule of C₅H₂O₂F₆", "lengths_Å": {"H154–O166": 1.01}, "stiff_vibrations_per_cm": [1388, 1543, 1664, 2890], "bonded_neighbours_Å": {"H154": "O166 1.01", "O166": "H154 1.01, C165 1.31", "O173": "C168 1.23"}, "bader_charges_e": {"H154": 0.65, "O166": -1.16, "O173": -1.15}, "homo_lumo_gap_eV": {"r²SCAN+rVV10": 3.76, "HSE06-D3(BJ)": 4.67}}]}, "structures": {"about": "Positions in Å of the reacting groups and the atoms that hold them, with the vacuum along +z. The slab is periodic in its plane, so two bonded atoms may be printed a cell apart. The minima and saddles are r²SCAN+rVV10's.", "the path's start": "Si72 -1.17 2.41 11.55; Si85 1.53 2.21 13.04; Si91 1.19 5.16 12.99; N99 -0.16 2.44 12.92; H132 -0.64 2.77 13.75; N151 0.23 5.41 14.48; H154 0.61 6.28 14.86; H157 -0.72 5.69 14.20; Cu160 0.14 4.43 16.25; F161 0.29 9.64 17.25; C162 0.83 8.61 17.96; F163 0.61 8.87 19.26; F164 2.14 8.62 17.74; C165 0.18 7.27 17.54; O166 0.93 6.41 17.06; C167 -1.21 7.19 17.75; C168 -1.97 6.11 17.32; C169 -3.47 6.21 17.68; F170 -4.10 5.05 17.54; F171 -3.66 6.64 18.94; F172 -4.09 7.12 16.87; O173 -1.66 5.09 16.66; H174 -1.70 8.00 18.27; F175 4.44 4.17 17.52; C176 3.90 2.95 17.47; F177 4.25 2.29 18.58; F178 4.46 2.30 16.42; C179 2.38 3.01 17.26; O180 2.01 3.92 16.48; C181 1.62 2.01 17.86; C182 0.25 1.91 17.59; C183 -0.47 0.61 17.99; F184 -0.46 -0.24 16.94; F185 -1.74 0.83 18.32; F186 0.13 -0.02 19.01; O187 -0.48 2.74 17.01; H188 2.10 1.27 18.47", "the saddle": "Si72 -1.17 2.40 11.54; Si85 1.54 2.21 13.02; Si91 1.15 5.16 13.03; N99 -0.15 2.39 12.92; H132 -0.58 2.92 13.67; N151 0.18 5.18 14.48; H154 0.57 6.25 15.79; H157 -0.64 5.79 14.38; Cu160 0.40 3.93 15.80; F161 0.07 9.95 16.51; C162 0.48 9.08 17.45; F163 -0.04 9.49 18.62; F164 1.81 9.16 17.53; C165 0.02 7.66 17.10; O166 0.90 7.04 16.36; C167 -1.21 7.27 17.53; C168 -1.75 5.95 17.44; C169 -3.23 5.84 17.87; F170 -3.74 4.65 17.61; F171 -3.35 6.08 19.19; F172 -3.98 6.77 17.22; O173 -1.16 4.92 17.14; H174 -1.80 8.01 18.05; F175 4.34 4.09 18.10; C176 3.87 2.86 17.90; F177 4.10 2.14 19.01; F178 4.59 2.30 16.90; C179 2.39 2.87 17.49; O180 2.07 3.84 16.76; C181 1.60 1.79 17.88; C182 0.32 1.60 17.36; C183 -0.43 0.32 17.74; F184 -0.22 -0.62 16.80; F185 -1.75 0.53 17.82; F186 -0.02 -0.18 18.92; O187 -0.30 2.32 16.54; H188 2.00 1.06 18.57", "the path's end": "Si72 -1.17 2.40 11.55; Si85 1.54 2.21 13.02; Si91 1.15 5.16 13.00; N99 -0.16 2.40 12.92; H132 -0.58 2.92 13.68; N151 0.23 5.18 14.47; H154 -0.13 6.68 16.73; H157 -0.45 5.93 14.52; Cu160 0.66 4.02 15.78; F161 -0.18 10.43 16.48; C162 -0.04 9.77 17.64; F163 -0.73 10.42 18.57; F164 1.25 9.79 17.97; C165 -0.53 8.34 17.48; O166 0.31 7.58 16.83; C167 -1.76 7.95 17.92; C168 -2.18 6.61 17.63; C169 -3.62 6.24 18.03; F170 -3.88 4.96 17.82; F171 -3.86 6.54 19.31; F172 -4.48 6.97 17.28; O173 -1.48 5.77 17.06; H174 -2.40 8.63 18.45; F175 4.52 3.78 18.23; C176 3.96 2.61 17.92; F177 4.14 1.77 18.95; F178 4.64 2.10 16.86; C179 2.49 2.77 17.53; O180 2.27 3.79 16.81; C181 1.59 1.78 17.91; C182 0.29 1.75 17.41; C183 -0.57 0.52 17.76; F184 -0.40 -0.43 16.83; F185 -1.87 0.83 17.80; F186 -0.24 -0.01 18.95; O187 -0.26 2.56 16.63; H188 1.93 0.99 18.56"}, "notes_on_the_results": {"doubts": ["This path's product lies 0.7 eV above the lowest that was found in r²SCAN+rVV10, so the rise to it is this path's alone, and the step's may be far lower."]}, "run_times": ["search for the step's paths with the learned potential PET-MAD and D3(BJ) (188 atoms): 12,695 s on 16 vCPUs (AMD EPYC).", "first guesses at the step's saddles with the learned potential PET-MAD and D3(BJ) (188 atoms): 648 s on 16 vCPUs (Intel Xeon).", "searches for saddles and their ends with a learned potential, and not DFT, 3 runs (188 atoms): 63 to 533 s each on one shared H100.", "turning groups about their bonds, with no energies: 5 s on 4 vCPUs (AMD EPYC).", "relaxations with a learned potential, and not DFT, 2 runs (173 to 188 atoms): 47 to 68 s each on one shared H100.", "checks of the proposed structures with the learned potential PET-MAD and D3(BJ), 2 runs (188 atoms): 155 to 3,518 s each on 8 vCPUs (AMD EPYC, Intel Xeon).", "r²SCAN+rVV10 relaxation in our DFT code, with the learned potential PET-MAD choosing the steps, 11 runs (159 to 188 atoms): 67 to 1,696 s each on 16 vCPUs (AMD EPYC, Intel Xeon).", "r²SCAN+rVV10 single point in our DFT code, with a search for lower electronic states, 14 runs (159 to 188 atoms): 110 to 369 s each on 16 vCPUs (AMD EPYC, AMD EPYC 9755, Intel Xeon).", "r²SCAN+rVV10 relaxation of a molecule in our DFT code, with the learned potential PET-MAD choosing the steps (29 atoms): 116 s on 16 vCPUs (AMD EPYC).", "r²SCAN+rVV10 single point of a molecule in our DFT code, with a search for lower electronic states (29 atoms): 62 s on 16 vCPUs (AMD EPYC).", "r²SCAN+rVV10 search for saddles and their ends in our DFT code, with the learned potential PET-MAD choosing the steps (188 atoms): 5,499 s on 16 vCPUs (AMD EPYC).", "search for the lowest product with the learned potential PET-MAD and D3(BJ) (188 atoms): 908 s on 16 vCPUs (Intel Xeon).", "r²SCAN+rVV10 relaxation of a molecule in our DFT code, with the learned potential PET-MAD choosing the steps, 2 runs (15 atoms): 28 to 29 s each on 8 vCPUs (AMD EPYC).", "r²SCAN+rVV10 single point of a molecule in our DFT code, with a search for lower electronic states, 2 runs (15 atoms): 30 to 110 s each on 8 vCPUs (AMD EPYC, Intel Xeon).", "rev-vdW-DF2 single point in our DFT code, with a search for lower electronic states, 2 runs (159 to 173 atoms): 100 to 102 s each on 16 vCPUs (AMD EPYC, Intel Xeon).", "RPBE single point in our DFT code, with a search for lower electronic states, 2 runs (159 to 173 atoms): 58 to 78 s each on 16 vCPUs (AMD EPYC, Intel Xeon).", "HSE06-D3(BJ) single point in our DFT code, with a search for lower electronic states (173 atoms): 17 s on one H100.", "ωB97M-V single point in our DFT code, with a search for lower electronic states (173 atoms): 47 s on one H100.", "rev-vdW-DF2 single point of a molecule in our DFT code, with a search for lower electronic states (29 atoms): 98 s on 16 vCPUs (Intel Xeon).", "RPBE single point of a molecule in our DFT code, with a search for lower electronic states (29 atoms): 35 s on 16 vCPUs (AMD EPYC).", "HSE06-D3(BJ) single point of a molecule in our DFT code, with a search for lower electronic states, 2 runs (15 to 29 atoms): 13 s each on one H100.", "rev-vdW-DF2 single point of a molecule in our DFT code, with a search for lower electronic states (15 atoms): 34 s on 8 vCPUs (AMD EPYC 9755).", "RPBE single point of a molecule in our DFT code, with a search for lower electronic states (15 atoms): 21 s on 8 vCPUs (AMD EPYC 9755).", "HSE06-D3(BJ) single point in our DFT code, with a search for lower electronic states (159 atoms): 185 s on 16 vCPUs (AMD EPYC).", "rev-vdW-DF2 single points on 4 structures in our DFT code, with a search for lower electronic states (188 atoms): 605 s on 16 vCPUs (Intel Xeon).", "RPBE single points on 4 structures in our DFT code, with a search for lower electronic states (188 atoms): 835 s on 16 vCPUs (Intel Xeon).", "HSE06-D3(BJ) single points on 4 structures in our DFT code, with a search for lower electronic states (188 atoms): 81 s on one H100.", "r²SCAN+rVV10 force constants by finite differences in our DFT code, 6 runs (29 to 188 atoms): 495 to 4,111 s each on 16 vCPUs (AMD EPYC, Intel Xeon).", "r²SCAN+rVV10 force constants by finite differences in our DFT code (15 atoms): 220 s on 8 vCPUs (AMD EPYC 9755)."]}